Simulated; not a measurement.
{"formula": "BaCaZnBi2", "space_group": "Cmc2_1", "property": "spontaneous polarisation and its reversal", "method": {"name": "r²SCAN+rVV10, with a search for a non-polar structure from which the Berry phase could be followed, at 0 K", "program": "The DFT code, with our own scripts for that search", "known_error": "In our tests on eight crystals a second program repeated the reference's energy within about 4 meV per atom, but those references all had sound paths to their crystals, and lay less than 200 meV per atom above them."}, "notes": ["The reference was relaxed with its symmetry held, and is given with its own axes, origin and order of sites.", "References were sought only in the crystal's primitive cell. An antipolar order that needs a larger cell wasn't tried, and could lie far lower, even below the crystal.", "The values leave out spin–orbit coupling.", "The remaining notes are on the crystal's structure and ground state.", "Without spin–orbit coupling, the gap in r²SCAN+rVV10 of a compound of Pb, Bi or Po can be far wider than the real one, as it is in PbTe and Bi₂Te₃.", "With spin–orbit coupling a gap in r²SCAN+rVV10 is usually too narrow, so it needn't be nearer the real one than the gap without."], "caution": "Some of these results are doubtful; see the notes after them.", "structure": {"cell": {"a": 4.746, "b": 18.498, "c": 7.447}, "sites": [["Ba", "4a", 0, 0.2022, 0], ["Ca", "4a", 0, 0.014, 0.284], ["Zn", "4a", 0, 0.4122, 0.1273], ["Bi", "4a", 0, 0.1582, 0.5231], ["Bi", "4a", 0, 0.4384, 0.5095]], "relaxed_in": "r²SCAN+rVV10", "starting_structure": "a calculated one from the Open Quantum Materials Database"}, "values": {"spontaneous_polarisation_μC_per_cm2": null, "switching_barrier_upper_bound_meV_per_atom": null, "polar_well_depth_upper_bound_meV_per_atom": 35.4, "ideal_switching_field_upper_bound_MV_per_cm": null, "reference_energy_above_the_crystal_meV_per_atom": 35.4, "reference_structure": {"space_group": "Cmcm", "cell": {"a": 4.751, "b": 18.477, "c": 7.506}, "sites": [["Ba", "4c", 0, 0.2009, 0.25], ["Ca", "4a", 0, 0, 0], ["Zn", "4c", 0, 0.4151, 0.25], ["Bi", "4c", 0, 0.5633, 0.25], ["Bi", "4c", 0, 0.8402, 0.25]]}}, "ground_state": {"method": "r²SCAN+rVV10", "program": "dft", "energy_above_hull_meV_per_atom": 0, "magnetic_order": "none"}, "notes_on_the_results": {"notes": ["No polarisation or barrier is given. The reference is a non-polar structure halfway to the reversed crystal, but it has no gap, or one under 0.15 eV, in r²SCAN+rVV10 (whose gaps are usually too narrow). Each atom is taken straight to a nearby place of its kind in the reversed copy, so routes on which a group turns far, and most on which layers slide, aren't tried.", "The search went on to far references, which take a large shear, or a shift of over 1.2 Å for some atom or 0.56 Å as a root mean square, but any that DFT was given couldn't be relaxed, or changed too far as it relaxed.", "The remaining notes are on the crystal's structure and ground state.", "Spin–orbit coupling takes the ground state's density of states at the Fermi level from 0.00 to 0.03 per eV per atom."]}, "run_times": {"this_property": ["r²SCAN+rVV10 relaxation, 5 runs (10 atoms): from 9 s (60 k-points, 5 steps) to 34 s (60 k-points, 17 steps) on 16 vCPUs (AMD EPYC), summing to 82 s.", "r²SCAN+rVV10 single point (10 atoms, 360 k-points): 14 s on 16 vCPUs (AMD EPYC).", "Together these used 26 vCPU-minutes."]}}